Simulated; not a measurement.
{"formula": "C2H10N2OS3W", "space_group": "P2_1/c", "property": "electric field gradients and quadrupole couplings", "method": {"name": "r²SCAN+rVV10", "program": "dft", "known_error": "In our tests on 74 crystals, 83 quadrupole couplings of various elements lay typically 10% from the measured ones, and within 25% four times in five, though small ones can be far off."}, "notes": ["The gradients are for atoms at rest. Vzz is the tensor's principal value of largest size. A coupling is the size of eQVzz/h, for the isotope's tabulated quadrupole moment Q (Stone, IAEA, INDC(NDS)-0833, 2021). A site's number counts its element's sites in the structure's order.", "Spin–orbit coupling is left out, which can move the gradients at and beside W. In our tests it moved some heavy elements' by next to nothing, and Bi's in Bi₂Se₃ by over half.", "We haven't compared a gradient at W with measurement, so the known error doesn't cover it.", "Our tests had no ²H, and no ¹⁴N in a molecule. Where water or a CH₃, NH₃ or NH₄ group turns, a measured coupling is an average, and can be far smaller.", "The remaining notes are on the crystal's structure and ground state.", "In a crystal of molecules, the gap in r²SCAN+rVV10 was typically 35 to 45% narrower than by G₀W₀ in our tests."], "structure": {"cell": {"a": 8.81, "b": 10.56, "c": 12.646, "beta": 132.93}, "sites": [["N", "4e", 0.1519, 0.0874, 0.2329], ["N", "4e", 0.2108, 0.659, 0.2814], ["H", "4e", -0.0006, 0.2098, 0.7554], ["H", "4e", 0.006, 0.0581, 0.1395], ["H", "4e", 0.0447, 0.2449, 0.4101], ["H", "4e", 0.138, 0.0231, 0.3839], ["H", "4e", 0.19, 0.1685, 0.2093], ["H", "4e", 0.2186, 0.5854, 0.2314], ["H", "4e", 0.2549, 0.0152, 0.2615], ["H", "4e", 0.2664, 0.6248, 0.3787], ["H", "4e", 0.3071, 0.7323, 0.3023], ["H", "4e", 0.316, 0.1465, 0.4445], ["W", "4e", 0.4604, 0.6279, 0.6918], ["C", "4e", 0.003, 0.2105, 0.3121], ["C", "4e", 0.1602, 0.1126, 0.3528], ["O", "4e", 0.3873, 0.6227, 0.792], ["S", "4e", 0.1987, 0.1191, 0.6588], ["S", "4e", 0.3144, 0.034, 0.0402], ["S", "4e", 0.3492, 0.6948, 0.0714]], "relaxed_in": "r²SCAN+rVV10", "starting_structure": "a measured one from the Crystallography Open Database"}, "values": {"sites": {"N1": {"Vzz_1e21_V_per_m2": 2.14, "asymmetry": 0.58, "Vzz_axis": "towards a neighbouring C", "isotope": "14N", "quadrupole_coupling_size_MHz": 1.06, "highest_NQR_line_MHz": 0.949}, "N2": {"Vzz_1e21_V_per_m2": 2.26, "asymmetry": 0.54, "Vzz_axis": "towards a neighbouring C", "isotope": "14N", "quadrupole_coupling_size_MHz": 1.12, "highest_NQR_line_MHz": 0.987}, "H1": {"Vzz_1e21_V_per_m2": 2.63, "asymmetry": 0.06, "isotope": "2H", "quadrupole_coupling_size_MHz": 0.182, "highest_NQR_line_MHz": 0.139}, "H2": {"Vzz_1e21_V_per_m2": 2.73, "asymmetry": 0.04, "isotope": "2H", "quadrupole_coupling_size_MHz": 0.189, "highest_NQR_line_MHz": 0.143}, "H3": {"Vzz_1e21_V_per_m2": 2.66, "asymmetry": 0.08, "isotope": "2H", "quadrupole_coupling_size_MHz": 0.184, "highest_NQR_line_MHz": 0.141}, "H4": {"Vzz_1e21_V_per_m2": 2.62, "asymmetry": 0.07, "isotope": "2H", "quadrupole_coupling_size_MHz": 0.181, "highest_NQR_line_MHz": 0.139}, "H5": {"Vzz_1e21_V_per_m2": 2.8, "asymmetry": 0.04, "isotope": "2H", "quadrupole_coupling_size_MHz": 0.193, "highest_NQR_line_MHz": 0.147}, "H6": {"Vzz_1e21_V_per_m2": 2.81, "asymmetry": 0.04, "isotope": "2H", "quadrupole_coupling_size_MHz": 0.194, "highest_NQR_line_MHz": 0.148}, "H7": {"Vzz_1e21_V_per_m2": 2.38, "asymmetry": 0.04, "isotope": "2H", "quadrupole_coupling_size_MHz": 0.165, "highest_NQR_line_MHz": 0.125}, "H8": {"Vzz_1e21_V_per_m2": 2.91, "asymmetry": 0.05, "isotope": "2H", "quadrupole_coupling_size_MHz": 0.201, "highest_NQR_line_MHz": 0.153}, "H9": {"Vzz_1e21_V_per_m2": 2.45, "asymmetry": 0.02, "isotope": "2H", "quadrupole_coupling_size_MHz": 0.17, "highest_NQR_line_MHz": 0.128}, "H10": {"Vzz_1e21_V_per_m2": 2.63, "asymmetry": 0.08, "isotope": "2H", "quadrupole_coupling_size_MHz": 0.182, "highest_NQR_line_MHz": 0.14}, "W": {"Vzz_1e21_V_per_m2": -6.14, "asymmetry": 0.73}, "C1": {"Vzz_1e21_V_per_m2": 3.73, "asymmetry": 0.38}, "C2": {"Vzz_1e21_V_per_m2": 3.9, "asymmetry": 0.35}, "O": {"Vzz_1e21_V_per_m2": -1.07, "asymmetry": 0.74, "isotope": "17O", "quadrupole_coupling_size_MHz": 0.662, "highest_NQR_line_MHz": 0.183}, "S1": {"Vzz_1e21_V_per_m2": -3.0, "asymmetry": 0.32, "isotope": "33S", "quadrupole_coupling_size_MHz": 5.03, "highest_NQR_line_MHz": 2.56}, "S2": {"Vzz_1e21_V_per_m2": -2.08, "asymmetry": 0.59, "isotope": "33S", "quadrupole_coupling_size_MHz": 3.49, "highest_NQR_line_MHz": 1.84}, "S3": {"Vzz_1e21_V_per_m2": -1.85, "asymmetry": 0.21, "isotope": "33S", "quadrupole_coupling_size_MHz": 3.1, "highest_NQR_line_MHz": 1.56}}}, "ground_state": {"method": "r²SCAN+rVV10", "program": "dft", "energy_above_hull_meV_per_atom": 56, "magnetic_order": "none"}, "notes_on_the_results": {"notes": ["By Löwdin's projections, N1's p orbital along the axis of Vzz holds 1.27 electrons, and the two across it 1.41 each on average; N2's p orbital along the axis of Vzz holds 1.27 electrons, and the two across it 1.41 each on average. These counts move charge from anions to cations, so they compare only between sites with like neighbours, and to about 0.03 electron. In our tests an imbalance of under 0.2 electron followed the gradient poorly."]}, "run_times": {"this_property": ["r²SCAN+rVV10 single point with electric field gradients (76 atoms, 54 k-points): 56 s on 16 vCPUs (Intel Xeon).", "r²SCAN+rVV10 single point (76 atoms, 54 k-points): 62 s on 16 vCPUs (Intel Xeon).", "Together these used 31 vCPU-minutes."]}}